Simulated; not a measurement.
{"formula": "Ba2BiFeS5", "space_group": "Pnma", "property": "sound speeds, the Debye temperature, and rough estimates of the thermal conductivity", "method": {"name": "Christoffel's equation for sound, starting from the crystal as relaxed in r²SCAN+D4", "program": "dft", "run_in": "r²SCAN+D4", "by_quantity": ["Debye temperature, longitudinal speed of sound, transverse speed of sound: r²SCAN+D4, from the elastic constants"], "in_general": "The elastic constants, from strained cells in the ground state's own method, give the speeds and the Debye temperature. Cahill's model gives the conductivity of a glass, and Slack's formula a rough one for the crystal, with no scattering calculated and the anharmonicity guessed from Poisson's ratio. In our test on 51 measured crystals, with r²SCAN's elastic constants, Slack's was typically off by a factor of 2.6, either way. The ground state's own program gives the stresses. Our own scripts fit the elastic constants to them, and apply the published formulas."}, "values": {"longitudinal_sound_speed_of_a_polycrystal_in_km/s": 3.57, "shear_sound_speed_of_a_polycrystal_in_km/s": 2.05, "Debye_mean_of_the_sound_speeds_in_km/s": 2.24, "highest_sound_speed_in_any_direction_in_km/s": 4.07, "lowest_sound_speed_in_any_direction_in_km/s": 1.5, "acoustic_impedance_of_a_polycrystal_in_MRayl": 17.3, "Debye_temperature_from_the_elastic_constants_in_K": 224, "least_lattice_thermal_conductivity_at_300_K_by_Cahill's_model_in_W/(m_K)": 0.46, "lattice_thermal_conductivity_at_300_K_by_Slack's_formula_in_W/(m_K)": 1.1}, "structure": {"cell": {"a": 12.138, "b": 8.891, "c": 8.899}, "sites": [["Ba", "8d", 0.1772, 0.0092, 0.1149], ["Bi", "4c", 0.4848, 0.25, 0.9651], ["Fe", "4c", 0.4046, 0.25, 0.3258], ["S", "4c", 0.0042, 0.25, 0.9678], ["S", "4c", 0.225, 0.25, 0.3817], ["S", "4c", 0.2864, 0.25, 0.8708], ["S", "8d", 0.0552, 0.5465, 0.6808]], "relaxed_in": "r²SCAN+D4", "starting_structure": "a measured one from the Crystallography Open Database"}, "notes_on_the_results": {"notes": ["Sound, from the elastic constants by the DFT code's r²SCAN+D4: in a polycrystal 3.57 km/s lengthwise and 2.05 in shear, from a bulk modulus of 34.7 GPa, a shear modulus of 20.3 GPa and a density of 4.84 g/cm³. Its acoustic impedance is 17.3 MRayl.", "The three waves' speeds in km/s are 3.89, 1.99 and 1.93 along a; 3.85, 2.60 and 1.99 along b; 2.97, 2.60 and 1.93 along c. Over all directions they range from 1.50 to 4.07.", "Debye temperature: 224 K, from a mean speed of 2.24 km/s, which is over the single crystal's directions and weights the slowest waves most.", "Cahill's model gives 0.46 W/(m K) at 300 K for the conductivity that its lattice would have as a glass, which is roughly the least that it could have.", "Slack's formula gives 1.1 W/(m K) at 300 K, for 36 atoms in the primitive cell and a Grüneisen parameter of 1.53, which is only guessed from Poisson's ratio, 0.26. No scattering of phonons was calculated.", "A scan of these strained cells with the program dftd4 found no sharp step in D4."]}, "run_times": {"this_calculation": ["r²SCAN+D4 relaxation in a fixed cell for the elastic constants, 9 runs (72 atoms, 12 k-points, spin-polarised): from 2.2 min (6 steps) to 7.4 min (5 steps) on 16 vCPUs, summing to 36 min.", "dftd4, D4 dispersion coefficients under strain (72 atoms): 4 s on 4 vCPUs (Intel Xeon).", "Together these used 9.6 vCPU-hours."]}}